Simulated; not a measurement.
{"material": "amorphous Ge₀.₇Si₀.₃O₂ on monolayer WSe₂", "family": "amorphous insulators on monolayer channels", "design": {"channel": "WSe2", "host": "Ge", "guest": "Si", "share": 0.3, "nitrogen": 0}, "what": "one cell of amorphous Ge₀.₇Si₀.₃O₂", "formula": "Ge26O74Si11", "method": "Quenched from the melt with the learned potential PET-MAD, which also gave the vibrations, and relaxed with its cell in r²SCAN (our DFT code). The gap with vibrations is from one snapshot, so its difference from the gap at rest is noisy. A gap is at Γ. It passes over one filled level for every 20 anions, and up to as many empty ones that are spread over fewer than ten atoms. The optical permittivity is from r²SCAN in VASP.", "check_against_measurements": {"summary": "This method failed its check, against 20 barriers for holes by photoemission on MoS₂ and WS₂ of one or more layers. A change of insulator was 1.31 eV off (root mean square), where 0.5 was allowed and predicting no change gives 1.28. The values were 1.0 eV off, and the worst, one each of TiO₂ and ZnO, 2.5 eV. Three changes of channel on silica were 0.95 eV off, against 0.57. Six conduction edges by internal photoemission were from 0.4 eV too low to 1.4 eV too high. These figures are from before hydrogen was tethered to the anions in the melt. The channel's gap, which the barrier for electrons subtracts, is unchecked, as are the density, the permittivity and the bonds.", "properties": {}}, "caveats": ["By our own rule, a cell is partly crystallised if its cations' strongest Bragg peak is over half a perfect crystal's. Glassy ones have 0.15 to 0.4 of it, and some lie between.", "The hybrid's gaps of these glasses can miss those of real films by about 2 eV either way. Silica's is 9.9 eV against a measured 8.9 (Afanas'ev and Stesmans, 2000)."], "quench_ps": 14.1, "partly_crystallised": false, "density_g_cm3": 3.097, "optical_permittivity_zz": 2.369, "gap_ev": {"r2scan": 4.019, "hse06": 5.221, "dielectric_dependent_pbe0": 7.829, "dielectric_dependent_pbe0_with_vibrations": 7.391}, "cations": {"Ge": {"anions_around": 4.077, "median_bond_angstrom": 1.751}, "Si": {"anions_around": 4.0, "median_bond_angstrom": 1.631}}, "largest_force_left_ev_angstrom": 0.055, "structure_from_learned_potential": {"lattice_angstrom": [[12.195, 0.0, 0.0], [0.0, 12.195, 0.0], [0.0, 0.0, 12.195]], "sites_fractional": [["O", 0.4997, 0.0461, 0.6876], ["O", 0.5897, 0.4166, 0.5216], ["O", 0.9768, 0.9197, 0.2607], ["O", 0.3469, 0.5187, 0.4752], ["Ge", 0.7389, 0.6653, 0.3143], ["Ge", 0.0488, 0.9904, 0.5112], ["Ge", 0.2494, 0.6461, 0.7807], ["Ge", 0.693, 0.9497, 0.9903], ["O", 0.5555, 0.417, 0.2614], ["O", 0.6674, 0.6025, 0.4154], ["O", 0.0849, 0.4633, 0.5736], ["Ge", 0.58, 0.7613, 0.5926], ["O", 0.3043, 0.6859, 0.6536], ["O", 0.9375, 0.6857, 0.9387], ["O", 0.6314, 0.8504, 0.4929], ["Si", 0.6866, 0.2028, 0.6674], ["Ge", 0.5427, 0.0627, 0.8213], ["O", 0.7434, 0.5352, 0.797], ["O", 0.3824, 0.9331, 0.5252], ["Ge", 0.2469, 0.696, 0.1775], ["O", 0.5566, 0.9992, 0.3188], ["Ge", 0.9139, 0.135, 0.6704], ["O", 0.221, 0.1305, 0.853], ["Ge", 0.6993, 0.4011, 0.8122], ["O", 0.316, 0.9356, 0.7721], ["O", 0.3245, 0.9105, 0.3152], ["Ge", 0.6482, 0.9028, 0.3628], ["O", 0.9561, 0.8836, 0.4886], ["O", 0.4474, 0.561, 0.0909], ["O", 0.8456, 0.2056, 0.3572], ["O", 0.2087, 0.3078, 0.4917], ["O", 0.898, 0.1589, 0.8115], ["O", 0.794, 0.5267, 0.5874], ["Ge", 0.7027, 0.7457, 0.1221], ["O", 0.4493, 0.5129, 0.6985], ["O", 0.611, 0.9521, 0.8726], ["O", 0.4279, 0.2799, 0.4648], ["O", 0.6881, 0.7024, 0.6639], ["O", 0.3585, 0.4551, 0.9299], ["Ge", 0.9088, 0.8138, 0.9989], ["Si", 0.586, 0.3042, 0.1854], ["Si", 0.5558, 0.2915, 0.4882], ["O", 0.5545, 0.1771, 0.1974], ["O", 0.5001, 0.6628, 0.5288], ["O", 0.2998, 0.1018, 0.4076], ["O", 0.1195, 0.7053, 0.7969], ["O", 0.7754, 0.1135, 0.627], ["O", 0.4246, 0.0213, 0.1457], ["Si", 0.7784, 0.6105, 0.6903], ["O", 0.7176, 0.6128, 0.1805], ["Si", 0.1213, 0.4012, 0.4602], ["Ge", 0.2507, 0.223, 0.7494], ["O", 0.2304, 0.5038, 0.7547], ["O", 0.0193, 0.3434, 0.3977], ["O", 0.0074, 0.4966, 0.7976], ["O", 0.4999, 0.8245, 0.6906], ["O", 0.4366, 0.1004, 0.9058], ["Si", 0.2949, 0.9687, 0.4282], ["Ge", 0.1089, 0.4388, 0.7129], ["O", 0.7856, 0.4098, 0.3876], ["Si", 0.2935, 0.5262, 0.3523], ["Ge", 0.3941, 0.5904, 0.5899], ["Ge", 0.3084, 0.2084, 0.4994], ["O", 0.3513, 0.4522, 0.2558], ["O", 0.8191, 0.9016, 0.932], ["O", 0.0266, 0.8858, 0.0315], ["Si", 0.5443, 0.0458, 0.192], ["O", 0.1771, 0.9373, 0.4869], ["O", 0.4978, 0.3507, 0.0929], ["O", 0.6379, 0.2511, 0.3922], ["Ge", 0.3109, 0.0229, 0.8915], ["Ge", 0.8957, 0.8639, 0.361], ["O", 0.6402, 0.9825, 0.1239], ["O", 0.6524, 0.1636, 0.7962], ["Ge", 0.4105, 0.9343, 0.6644], ["O", 0.3384, 0.6603, 0.8944], ["O", 0.7202, 0.3031, 0.2023], ["O", 0.5622, 0.3912, 0.8466], ["Ge", 0.96, 0.2227, 0.4411], ["Ge", 0.0765, 0.883, 0.1662], ["O", 0.5822, 0.2128, 0.5918], ["Ge", 0.3118, 0.9352, 0.1594], ["Ge", 0.9917, 0.6404, 0.8142], ["Ge", 0.7803, 0.1836, 0.8907], ["O", 0.7367, 0.3234, 0.6937], ["O", 0.8409, 0.786, 0.1245], ["O", 0.893, 0.6729, 0.7155], ["O", 0.1687, 0.4848, 0.3699], ["Ge", 0.7092, 0.4836, 0.4827], ["O", 0.3382, 0.7943, 0.1318], ["O", 0.0112, 0.033, 0.6461], ["Si", 0.3481, 0.5709, 0.9966], ["O", 0.9438, 0.2459, 0.5836], ["O", 0.2915, 0.6496, 0.3057], ["O", 0.7673, 0.3245, 0.9155], ["O", 0.0368, 0.1042, 0.4241], ["Ge", 0.4267, 0.4212, 0.8077], ["O", 0.1141, 0.7467, 0.1949], ["O", 0.2826, 0.1494, 0.6286], ["O", 0.1292, 0.3001, 0.7395], ["O", 0.6374, 0.801, 0.0146], ["Si", 0.4574, 0.4543, 0.1738], ["O", 0.2777, 0.9499, 0.0037], ["O", 0.3717, 0.2995, 0.7596], ["Si", 0.7503, 0.2931, 0.332], ["O", 0.862, 0.722, 0.3583], ["O", 0.7811, 0.9505, 0.3554], ["O", 0.6542, 0.7838, 0.2693], ["O", 0.7445, 0.0978, 0.9928], ["O", 0.1757, 0.9816, 0.1839], ["O", 0.2414, 0.5924, 0.0746]]}, "structure_after_r2scan": {"lattice_angstrom": [[12.458, 0.258, 0.256], [0.258, 12.42, -0.236], [0.256, -0.236, 11.733]], "sites_fractional": [["O", 0.5126, 0.0373, 0.6829], ["O", 0.5843, 0.4183, 0.5104], ["O", 0.963, 0.928, 0.2517], ["O", 0.3487, 0.5129, 0.4755], ["Ge", 0.7441, 0.671, 0.3098], ["Ge", 0.05, 0.9914, 0.5041], ["Ge", 0.2385, 0.6425, 0.7798], ["Ge", 0.7041, 0.9616, 0.9929], ["O", 0.5513, 0.4109, 0.2537], ["O", 0.6716, 0.6025, 0.4064], ["O", 0.0755, 0.4471, 0.5756], ["Ge", 0.5771, 0.7522, 0.5979], ["O", 0.3016, 0.6864, 0.655], ["O", 0.9217, 0.6979, 0.9327], ["O", 0.6262, 0.8433, 0.5013], ["Si", 0.6789, 0.2101, 0.6652], ["Ge", 0.5549, 0.0605, 0.8197], ["O", 0.7402, 0.5351, 0.8007], ["O", 0.3861, 0.9288, 0.5269], ["Ge", 0.243, 0.6995, 0.1924], ["O", 0.5574, 0.0032, 0.3359], ["Ge", 0.9013, 0.1412, 0.6615], ["O", 0.241, 0.1512, 0.8727], ["Ge", 0.6904, 0.4083, 0.8161], ["O", 0.3199, 0.9537, 0.7769], ["O", 0.327, 0.8992, 0.3176], ["Ge", 0.6484, 0.9054, 0.3743], ["O", 0.9731, 0.879, 0.4782], ["O", 0.4416, 0.5504, 0.0839], ["O", 0.8559, 0.2062, 0.3345], ["O", 0.2152, 0.3013, 0.4859], ["O", 0.8832, 0.1687, 0.8087], ["O", 0.7832, 0.5154, 0.5793], ["Ge", 0.714, 0.7556, 0.1163], ["O", 0.4472, 0.5152, 0.6992], ["O", 0.6389, 0.9594, 0.8624], ["O", 0.4331, 0.2756, 0.454], ["O", 0.6852, 0.6961, 0.6664], ["O", 0.3413, 0.451, 0.9289], ["Ge", 0.918, 0.8246, 0.005], ["Si", 0.5793, 0.2926, 0.1794], ["Si", 0.5557, 0.2925, 0.4837], ["O", 0.5387, 0.1744, 0.2074], ["O", 0.5018, 0.6563, 0.5292], ["O", 0.3135, 0.0948, 0.404], ["O", 0.1077, 0.701, 0.7915], ["O", 0.7684, 0.121, 0.6156], ["O", 0.4318, 0.0046, 0.1559], ["Si", 0.774, 0.6019, 0.6871], ["O", 0.7296, 0.6231, 0.1673], ["Si", 0.1238, 0.3896, 0.4558], ["Ge", 0.262, 0.2299, 0.7559], ["O", 0.2279, 0.5038, 0.7413], ["O", 0.0319, 0.3308, 0.385], ["O", 0.0096, 0.4979, 0.8094], ["O", 0.4929, 0.8194, 0.7004], ["O", 0.4509, 0.0965, 0.9162], ["Si", 0.3001, 0.9675, 0.4334], ["Ge", 0.1101, 0.4355, 0.717], ["O", 0.7793, 0.4028, 0.3673], ["Si", 0.2914, 0.5208, 0.3535], ["Ge", 0.3947, 0.5898, 0.5889], ["Ge", 0.3187, 0.2062, 0.495], ["O", 0.3492, 0.4457, 0.2494], ["O", 0.8402, 0.9279, 0.9497], ["O", 0.0452, 0.8678, 0.0312], ["Si", 0.5416, 0.0436, 0.2043], ["O", 0.1833, 0.9501, 0.4982], ["O", 0.4969, 0.337, 0.0821], ["O", 0.6478, 0.2444, 0.3918], ["Ge", 0.3228, 0.0372, 0.9031], ["Ge", 0.8943, 0.8653, 0.36], ["O", 0.6459, 0.987, 0.1337], ["O", 0.6457, 0.1721, 0.7977], ["Ge", 0.4175, 0.9356, 0.668], ["O", 0.3222, 0.6533, 0.8975], ["O", 0.711, 0.2832, 0.1864], ["O", 0.5549, 0.406, 0.8523], ["Ge", 0.9627, 0.2196, 0.4253], ["Ge", 0.0803, 0.8856, 0.1745], ["O", 0.5732, 0.2232, 0.5962], ["Ge", 0.3136, 0.9311, 0.1642], ["Ge", 0.9835, 0.6387, 0.8091], ["Ge", 0.7668, 0.1949, 0.8956], ["O", 0.728, 0.3264, 0.6921], ["O", 0.8453, 0.7972, 0.1324], ["O", 0.8891, 0.6555, 0.7042], ["O", 0.1713, 0.4785, 0.3735], ["Ge", 0.7021, 0.4803, 0.469], ["O", 0.3255, 0.7895, 0.1256], ["O", 0.9984, 0.0374, 0.6413], ["Si", 0.3361, 0.5665, 0.0004], ["O", 0.9353, 0.2465, 0.5732], ["O", 0.2888, 0.6447, 0.3169], ["O", 0.7508, 0.3338, 0.9238], ["O", 0.0355, 0.0972, 0.4104], ["Ge", 0.4241, 0.4233, 0.8056], ["O", 0.1141, 0.7564, 0.2231], ["O", 0.2938, 0.1518, 0.6294], ["O", 0.1385, 0.3025, 0.75], ["O", 0.6591, 0.8127, 0.0039], ["Si", 0.4555, 0.4449, 0.1642], ["O", 0.2839, 0.9641, 0.0139], ["O", 0.3796, 0.3031, 0.75], ["Si", 0.7515, 0.2835, 0.3167], ["O", 0.8588, 0.7275, 0.3614], ["O", 0.7779, 0.95, 0.3771], ["O", 0.659, 0.7901, 0.2707], ["O", 0.7295, 0.1121, 0.999], ["O", 0.1759, 0.9782, 0.1998], ["O", 0.2348, 0.5916, 0.0896]]}, "run_times": ["r²SCAN and HSE06 on the channel in our DFT code, 2 runs (3 to 12 atoms): 24 to 45 s each on 16 vCPUs (AMD EPYC, Intel Xeon).", "melt, quench and vibrations of the glass with PET-MAD, 6 runs (111 atoms): 1,515 to 1,641 s each on 4 vCPUs (AMD EPYC).", "r²SCAN relaxation of the glass in our DFT code, 6 runs (111 atoms): 100 to 684 s each on 16 vCPUs (AMD EPYC).", "levels of the glass in our DFT code, once with HSE06 and twice with dielectric-dependent PBE0, 6 runs (111 atoms): 326 to 715 s each on 16 vCPUs (AMD EPYC, Intel Xeon).", "melt and quench of the film with PET-MAD, 16 runs (150 atoms): 1,009 to 2,237 s each on 4 vCPUs (AMD EPYC, Intel Xeon).", "relaxation of the sheet on the film with PET-MAD and D3, 16 runs (186 atoms): 239 to 808 s each on 4 vCPUs (AMD EPYC, Intel Xeon).", "r²SCAN+rVV10 relaxation of the stack in our DFT code, 16 runs (186 atoms): 89 to 171 s each on 16 vCPUs (AMD EPYC, Intel Xeon)."]}